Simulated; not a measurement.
{"series": "Monolayers with Nb on the site of a cation beside N on the site of an anion", "what_changes": "the host", "about": "These values are gathered from the members' own records, and the series may have further members that aren't given here. A pair of members is compared in the methods that have both. The methods disagree on it if two put it in opposite orders, each by more than any stated margin, and it's otherwise too close to tell if one is within that margin. Signs are counted likewise. A percentage is null where the mean size is within the margin. Agreement between methods doesn't show that they're right.", "quantities": [{"quantity": "the neutral defect's formation energy, with every element from its own phase, in eV", "methods_and_checks": ["Plane-wave DFT, of single defects or pairs in free-standing monolayers, in cells of 72 to 252 sites at Γ, with no spin–orbit coupling. Each charge's lowest shape and spin was searched for, and charged cells are corrected to a lone defect. HSE06, r²SCAN+rVV10 and rev-vdW-DF2 are relaxed on their own lattices. The screened hybrid, whose exact exchange follows the sheet's screening, is a single point on HSE06's structure. X_Y is X on a site of Y, v a vacancy, ad an adatom and i an interstitial. The levels missed their lab check, by about 15% of the gap against 12 that were measured on substrates, and ordered those no better than chance. HSE06's type of doping was right in 24 of 26 cases. No formation energy was checked against a measurement."], "members": [{"member": "Nb_Mo–N_S in MoS₂", "HSE06": 1.53, "r²SCAN+rVV10": 1.09, "rev-vdW-DF2": 1.14}, {"member": "Nb_W–N_S in WS₂", "HSE06": 1.15, "r²SCAN+rVV10": 0.69, "rev-vdW-DF2": 0.78}, {"member": "Nb_W–N_Se in WSe₂", "HSE06": 0.45, "r²SCAN+rVV10": -0.07, "rev-vdW-DF2": -0.02}, {"member": "Nb_Mo–N_Se in MoSe₂", "HSE06": 1.03, "r²SCAN+rVV10": 0.57, "rev-vdW-DF2": 0.56}, {"member": "Nb_Mo–N_Te in MoTe₂", "HSE06": 0.35, "r²SCAN+rVV10": -0.11, "rev-vdW-DF2": -0.12}, {"member": "Nb_Hf–N_S in HfS₂", "HSE06": 2.79, "r²SCAN+rVV10": 2.57, "rev-vdW-DF2": 2.35}], "agreement": {"margin": 0.1, "all methods": {"on_each_member's_sign": {"agree": 4, "disagree": 1, "too_close_to_tell": 1}, "on_each_pair's_order": {"agree": 14, "disagree": 0, "too_close_to_tell": 1}}, "r²SCAN+rVV10 against HSE06": {"on_each_member's_sign": {"agree": 4, "disagree": 1, "too_close_to_tell": 1}, "on_each_pair's_order": {"agree": 14, "disagree": 0, "too_close_to_tell": 1}, "mean_difference": -0.427, "mean_absolute_difference_as_percent_of_the_mean_size": 35.1, "mean_absolute_difference_in_changes_between_members_as_percent_of_their_mean_size": 10.0}, "rev-vdW-DF2 against HSE06": {"on_each_member's_sign": {"agree": 4, "disagree": 1, "too_close_to_tell": 1}, "on_each_pair's_order": {"agree": 14, "disagree": 0, "too_close_to_tell": 1}, "mean_difference": -0.435, "mean_absolute_difference_as_percent_of_the_mean_size": 35.8, "mean_absolute_difference_in_changes_between_members_as_percent_of_their_mean_size": 4.9}}}, {"quantity": "the (+1/0) level, in eV above the middle of each method's own gap", "methods_and_checks": ["Plane-wave DFT, of single defects or pairs in free-standing monolayers, in cells of 72 to 252 sites at Γ, with no spin–orbit coupling. Each charge's lowest shape and spin was searched for, and charged cells are corrected to a lone defect. HSE06, r²SCAN+rVV10 and rev-vdW-DF2 are relaxed on their own lattices. The screened hybrid, whose exact exchange follows the sheet's screening, is a single point on HSE06's structure. X_Y is X on a site of Y, v a vacancy, ad an adatom and i an interstitial. The levels missed their lab check, by about 15% of the gap against 12 that were measured on substrates, and ordered those no better than chance. HSE06's type of doping was right in 24 of 26 cases. No formation energy was checked against a measurement."], "members": [{"member": "Nb_Mo–N_S in MoS₂", "note": "HSE06's gap is 2.22 eV. The defect overlaps its images, so this value depends on the cell's size.", "HSE06": -1.32, "screened hybrid": -1.28}, {"member": "Nb_W–N_S in WS₂", "note": "No such level was found in or near the gap."}, {"member": "Nb_W–N_Se in WSe₂", "note": "No such level was found in or near the gap."}, {"member": "Nb_Mo–N_Se in MoSe₂", "note": "HSE06's gap is 1.98 eV. The defect overlaps its images, so this value depends on the cell's size.", "HSE06": -1.16, "screened hybrid": -1.11}, {"member": "Nb_Mo–N_Te in MoTe₂", "note": "HSE06's gap is 1.57 eV.", "HSE06": -0.86, "screened hybrid": -0.81}, {"member": "Nb_Hf–N_S in HfS₂", "note": "No such level was found in or near the gap, though a (+2/0) level was."}], "agreement": {"margin": 0.1, "screened hybrid against HSE06": {"on_each_member's_sign": {"agree": 3, "disagree": 0}, "on_each_pair's_order": {"agree": 3, "disagree": 0}, "mean_difference": 0.0467, "mean_absolute_difference_as_percent_of_the_mean_size": 4.2, "mean_absolute_difference_in_changes_between_members_as_percent_of_their_mean_size": 2.2}}}, {"quantity": "the (0/-1) level, in eV above the middle of each method's own gap", "methods_and_checks": ["Plane-wave DFT, of single defects or pairs in free-standing monolayers, in cells of 72 to 252 sites at Γ, with no spin–orbit coupling. Each charge's lowest shape and spin was searched for, and charged cells are corrected to a lone defect. HSE06, r²SCAN+rVV10 and rev-vdW-DF2 are relaxed on their own lattices. The screened hybrid, whose exact exchange follows the sheet's screening, is a single point on HSE06's structure. X_Y is X on a site of Y, v a vacancy, ad an adatom and i an interstitial. The levels missed their lab check, by about 15% of the gap against 12 that were measured on substrates, and ordered those no better than chance. HSE06's type of doping was right in 24 of 26 cases. No formation energy was checked against a measurement."], "members": [{"member": "Nb_Mo–N_S in MoS₂", "note": "HSE06's gap is 2.22 eV.", "HSE06": -0.11, "screened hybrid": -0.08, "r²SCAN+rVV10": 0.0, "rev-vdW-DF2": 0.02}, {"member": "Nb_W–N_S in WS₂", "note": "HSE06's gap is 2.36 eV.", "HSE06": -0.22, "screened hybrid": -0.19, "r²SCAN+rVV10": -0.11, "rev-vdW-DF2": -0.09}, {"member": "Nb_W–N_Se in WSe₂", "note": "HSE06's gap is 2.08 eV.", "HSE06": -0.27, "screened hybrid": -0.23, "r²SCAN+rVV10": -0.16, "rev-vdW-DF2": -0.13}, {"member": "Nb_Mo–N_Se in MoSe₂", "note": "HSE06's gap is 1.98 eV.", "HSE06": -0.16, "screened hybrid": -0.12, "r²SCAN+rVV10": -0.04, "rev-vdW-DF2": -0.03}, {"member": "Nb_Mo–N_Te in MoTe₂", "note": "HSE06's gap is 1.57 eV.", "HSE06": -0.11, "screened hybrid": -0.08, "r²SCAN+rVV10": -0.02, "rev-vdW-DF2": 0.02}, {"member": "Nb_Hf–N_S in HfS₂", "note": "HSE06's gap is 2.18 eV.", "HSE06": 0.58, "screened hybrid": 0.55, "r²SCAN+rVV10": 0.57, "rev-vdW-DF2": 0.56}], "agreement": {"margin": 0.1, "all methods": {"on_each_member's_sign": {"agree": 2, "disagree": 0, "too_close_to_tell": 4}, "on_each_pair's_order": {"agree": 8, "disagree": 0, "too_close_to_tell": 7}}, "screened hybrid against HSE06": {"on_each_member's_sign": {"agree": 4, "disagree": 0, "too_close_to_tell": 2}, "on_each_pair's_order": {"agree": 10, "disagree": 0, "too_close_to_tell": 5}, "mean_difference": 0.0233, "mean_absolute_difference_as_percent_of_the_mean_size": 13.8, "mean_absolute_difference_in_changes_between_members_as_percent_of_their_mean_size": 8.2}, "r²SCAN+rVV10 against HSE06": {"on_each_member's_sign": {"agree": 3, "disagree": 0, "too_close_to_tell": 3}, "on_each_pair's_order": {"agree": 9, "disagree": 0, "too_close_to_tell": 6}, "mean_difference": 0.0883, "mean_absolute_difference_as_percent_of_the_mean_size": 37.9, "mean_absolute_difference_in_changes_between_members_as_percent_of_their_mean_size": 15.3}, "rev-vdW-DF2 against HSE06": {"on_each_member's_sign": {"agree": 2, "disagree": 0, "too_close_to_tell": 4}, "on_each_pair's_order": {"agree": 9, "disagree": 0, "too_close_to_tell": 6}, "mean_difference": 0.107, "mean_absolute_difference_as_percent_of_the_mean_size": 46.9, "mean_absolute_difference_in_changes_between_members_as_percent_of_their_mean_size": 17.3}}}]}